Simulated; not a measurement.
{"formula": "Cu2Sb", "space_group": "P4/nmm", "property": "the formation energy and the cohesive energy", "method": {"name": "the RPA on formation and cohesion, starting from the crystal as relaxed in r²SCAN", "program": "VASP 6.6.1", "as_run": ["VASP calculated the energy by the RPA, with exact exchange, on r²SCAN's orbitals, for the structure that r²SCAN relaxed, and moved no atom."], "by_quantity": ["formation energy, cohesive energy: RPA"], "in_general": "Exact exchange plus correlation in the random-phase approximation (RPA), on r²SCAN's orbitals, for the relaxed crystal, its elements and most free atoms, without vibrations. It takes metals and magnets. In our tests it missed 41 measured formation enthalpies by 0.05 eV per atom on average, and r²SCAN by 0.07. Twelve light insulators' cohesive energies were 0.1 to 0.4 eV per atom below the measurements in Goldzak et al. (2022). VASP gives the exchange and correlation energies. In a second check, our DFT code repeats them for the crystal and most elements, but no free atom. Our own scripts combine and extrapolate runs with several cutoffs, k-meshes, boxes and frozen cores.", "caveats": ["The error is judged from the changes with the k-mesh and from tests against a second program. The cohesive energy's error also has an allowance for the free atoms, which is largest, and partly a guess, for an open d shell. Both errors leave out the RPA's own error.", "The RPA's orbitals, r²SCAN's and not PBEsol's, were chosen here partly because they matched measured energies and volumes slightly better, in tests that may have included this crystal."]}, "notes": ["VASP calculated the energy by the RPA, with exact exchange, on r²SCAN's orbitals, for the structure that r²SCAN relaxed, and moved no atom.", "The exact exchange has a correction for the frozen outer core of Sb, from separate runs with and without those shells in the valence.", "The error is judged from the changes with the k-mesh and from tests against a second program. The cohesive energy's error also has an allowance for the free atoms, which is largest, and partly a guess, for an open d shell. Both errors leave out the RPA's own error. Between two forms of one formula the elements cancel, which usually leaves an error of 0.01 to 0.025 eV per atom. The calculations went as far as 64 k-points for Cu₂Sb, with reduced cutoffs on the finest mesh."], "values": {"formation_energy_by_the_RPA_in_eV_per_atom": -0.04, "cohesive_energy_by_the_RPA_in_eV_per_atom": 3.12}, "structure": {"origin_choice": 2, "cell": {"a": 3.999, "c": 6.057}, "sites": [["Cu", "2a", 0.75, 0.25, 0], ["Cu", "2c", 0.25, 0.25, 0.2654], ["Sb", "2c", 0.25, 0.25, 0.7016]], "relaxed_in": "r²SCAN", "starting_structure": "a measured one from the Crystallography Open Database"}, "notes_on_the_results": {"notes": ["Formation energy by the RPA: −0.04 ± 0.03 eV per atom, from fcc Cu (space group Fm-3m) and rhombohedral Sb (space group R-3m), whose energies were found beforehand. Solid Cu and Sb are as r²SCAN+rVV10 relaxed them.", "r²SCAN itself gives a formation energy of 0.031 eV per atom.", "Cohesive energy by the RPA: 3.12 ± 0.09 eV per atom, from free atoms, without zero-point motion. For comparison, it gives 3.26 for fcc Cu and 2.73 for rhombohedral Sb, in eV per atom.", "r²SCAN itself gives a cohesive energy of 3.41 eV per atom. On the same structure as the RPA, exact exchange alone gives 0.1 eV per atom."], "on_the_method": {"uncertainty_of_the_calculation": {"formation energy": "0.03 eV per atom", "cohesive energy": "0.09 eV per atom"}}}, "run_times": {"this_calculation": ["Choice of k-meshes: 1 s on 4 vCPUs (AMD EPYC).", "VASP, r²SCAN ground state (6 atoms, 3,888 k-points): 12 min on 16 vCPUs (AMD EPYC).", "VASP, RPA@r²SCAN total energy with its ground state (6 atoms, 18 k-points, 540 eV cutoff, all bands, 360 eV response cutoff): 87 min on 32 vCPUs (AMD EPYC).", "VASP, EXX@r²SCAN energy with its ground state, 2 runs (6 atoms, 18 k-points): 57 to 77 s each on 16 vCPUs (AMD EPYC).", "VASP, RPA@r²SCAN total energy at reduced cutoffs with its ground state (6 atoms, 18 k-points, 400 eV cutoff, bands to 219 eV, 149 eV response cutoff): 5.3 min on 16 vCPUs (AMD EPYC).", "VASP, RPA@r²SCAN total energy at reduced cutoffs with its ground state, 2 runs (6 atoms, 400 eV cutoff, bands to 219 eV, 149 eV response cutoff): 7.1 min (32 k-points) and 17 min (4×4×4 k-mesh) on 32 vCPUs (AMD EPYC).", "Together these used 65 vCPU-hours."]}}